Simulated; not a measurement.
{"formula": "PdPaF6", "space_group": "P-1", "property": "magnetic ground state among collinear orders", "method": {"name": "r²SCAN+rVV10", "program": "dft", "known_error": "On insulators without a U in our tests, it told rightly whether a magnet has a net moment or is an antiferromagnet in 124 of 135, missed measured ordered moments by 0.4 μB on average, and gave an order to 9 of 22 that really have none. Its competing phases and elements may have used any of our builds. Put on one zero, their energies agreed within 0.13 meV per atom in nine of ten, but about one magnetic run in fifty ended in another state."}, "notes": ["The moments are spins alone, and a site's is that within a sphere whose radius is about 0.4 of its atom's shortest bond.", "The values with spin–orbit coupling rest on a further run, with no atom moved and the spins started along c. All the others leave it out.", "Few compounds of Pa have been made, so a missing competing phase is likelier than usual.", "Without a U, the gap in r²SCAN+rVV10 of a compound with moments on an open d shell can be several times too narrow.", "With spin–orbit coupling a gap in r²SCAN+rVV10 is usually too narrow, so it needn't be nearer the real one than the gap without."], "caution": "Some of these results are doubtful; see the notes after them.", "values": {"magnetic_order": "ferromagnetic", "kind_of_order_is_decided_in_this_method": false, "net_moment_μB_per_formula_unit": 1.0, "magnetisation_T": 0.099, "site_moments_μB": {"Pd": 0.79, "Pa": 0.03}, "with_spin_orbit": {"sizes_of_spin_moments_μB": {"Pd": 0.78}, "net_spin_moment_μB_per_formula_unit": 0.99}, "without_it_on_the_same_k_points": {"sizes_of_spin_moments_μB": {"Pd": 0.79}, "net_spin_moment_μB_per_formula_unit": 1.0}, "list_of_orders": [{"order": "spins opposed in none of the Pd–Pd pairs at 3.97 Å, all at 5.22 Å and all at 6.22 Å", "energy_meV_per_magnetic_atom": 0.0}, {"order": "spins opposed in all of the Pd–Pd pairs at 3.97 Å, all at 5.22 Å and none at 6.22 Å", "energy_meV_per_magnetic_atom": 0.0}, {"order": "parallel spins", "energy_meV_per_magnetic_atom": 0}, {"order": "spins opposed in all of the Pd–Pd pairs at 3.97 Å, none at 5.22 Å and all at 6.22 Å", "energy_meV_per_magnetic_atom": 0.2}]}, "structure": {"cell": {"a": 3.967, "b": 5.216, "c": 6.789, "alpha": 89.11, "beta": 64.6, "gamma": 69.58}, "sites": [["Pd", "1a", 0, 0, 0], ["Pa", "1g", 0, 0.5, 0.5], ["F", "2i", 0.1145, 0.6953, 0.2153], ["F", "2i", 0.615, 0.256, 0.4996], ["F", "2i", 0.356, 0.1671, 0.2268]], "relaxed_in": "r²SCAN+rVV10", "starting_structure": "a calculated one from the Open Quantum Materials Database"}, "ground_state": {"method": "r²SCAN+rVV10", "program": "dft", "energy_above_hull_meV_per_atom": 130}, "notes_on_the_results": {"notes": ["A second start reached a lower form with another magnetic state, so the kind of order isn't decided.", "By their coarse meshes of k-points, the list's energies can be several meV off.", "The crystal's relaxation moved far from the starting structure.", "The crystal's strongest bonds, judged by their lengths, formed layers before its relaxation, and now form a three-dimensional network.", "Started from a learned potential's guess instead, DFT relaxes the crystal into another form, with space group P-1 and 13.66 Å³ per atom, which is 7 meV per atom lower, and which the energy above the hull doesn't count. That form is antiferromagnetic, with moments of up to 0.79 μB within atomic spheres.", "The magnetic order is undecided, since the lowest states are too close to rank with confidence. One of them has opposed spins and no net moment, and the values are for another.", "This is the lowest state found from 13 collinear starts. The list's distances and energies, per Pd, are from rougher runs with fewer k-points, on the structure relaxed from parallel spins. With the full k-points, and relaxed only where that promised a gain, the best other state lies within 0.1 meV per Pd of it. The list leaves out further states, from +1.1 up."]}}